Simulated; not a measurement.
{"formula": "C28H34Cl4Cu2N4O2", "space_group": "P1", "property": "orbital make-up of the electronic states", "method": {"name": "r²SCAN+rVV10, with Löwdin's projections of the states", "program": "our DFT code", "known_error": "In our tests on 61 crystals, our DFT code and VASP agreed within 0.05 eV on a centre and 1 point on a share nine times in ten, but another choice of orbitals often changes a share by 10 to 60% of itself, and typically moves a centre by 0.1 eV, or by 0.3 for an early metal's d and 0.7 for a metal's p."}, "notes": ["Our DFT code projects the states on free atoms' orbitals, made orthogonal by Löwdin's method, and our own script averages over energy, so counts and shares are approximate.", "A shell's centre is the mean energy of the middle 80% of its filled states, over all its element's atoms, and its marks are the means around their 10% and 90% points. Its count includes its share of the bonds, so a formally empty shell has one too.", "What a shell has below the lowest energy that is counted, as in the 2s bands of N, O and F, is left out, so its count can be short.", "Energies are from the valence-band top, and states are counted down to −12 eV. A shell may have gaps between its marks, so its centre is a mean and needn't be a level. Weight in a distant band can pull a mark far out, and the centre too.", "The shares of the highest filled and the lowest empty state are means over any states that are degenerate with them. Those within 0.3 eV can differ, since a flatter band nearby can outweigh that state.", "The rest of the states lies in shells that aren't named, such as most elements' outer s, or in no orbital, as between the atoms. Most metals' empty p shells aren't projected on, so their neighbours' counts and shares take in part of that weight.", "The remaining notes are on the crystal's structure and ground state.", "r²SCAN binds monovalent Cu in oxides too weakly against divalent Cu and the metal, by about 0.1 eV for each Cu atom in our test against measurement. So it makes Cu₂O unstable against CuO and Cu, though the real one is stable. r²SCAN binds monovalent Cu in halides too weakly against divalent Cu and the metal, by 0.3 to 0.5 eV for each Cu atom in our tests against measurement. So it makes the real CuCl, CuBr and CuI unstable, and halides with less Cu too stable.", "Without a U, the gap in r²SCAN+rVV10 of a compound with moments on an open d shell can be several times too narrow.", "r²SCAN+rVV10 can choose the wrong magnetic order, or give one to a crystal that really has none."], "values": {"filled_shells": {"N 2p": {"electrons_per_atom": 3.4, "centre_eV": -5.24, "lower_mark_eV": -9.5, "upper_mark_eV": -1.9}, "H 1s": {"electrons_per_atom": 0.6, "centre_eV": -5.74, "lower_mark_eV": -9.7, "upper_mark_eV": -2.7}, "Cu 3d": {"electrons_per_atom": 9.3, "centre_eV": -2.11, "lower_mark_eV": -4.0, "upper_mark_eV": -0.6}, "C 2p": {"electrons_per_atom": 2.8, "centre_eV": -5.18, "lower_mark_eV": -9.4, "upper_mark_eV": -2.0}, "O 2p": {"electrons_per_atom": 5.0, "centre_eV": -4.5, "lower_mark_eV": -7.8, "upper_mark_eV": -1.5}, "Cl 3p": {"electrons_per_atom": 5.6, "centre_eV": -1.72, "lower_mark_eV": -3.5, "upper_mark_eV": -0.6}}, "shares_within_0.3_eV_of_the_valence_band_top_percent": {"Cl 3p": 45, "Cu 3d": 27, "N 2p": 15, "C 2p": 5, "H 1s": 1, "O 2p": 1, "the rest": 6}, "shares_within_0.3_eV_of_the_conduction_band_bottom_percent": {"Cu 3d": 32, "C 2p": 23, "N 2p": 23, "Cl 3p": 15, "H 1s": 1, "the rest": 6}, "shares_of_the_highest_filled_state_percent": {"Cl 3p": 45, "Cu 3d": 27, "N 2p": 15, "C 2p": 5, "H 1s": 1, "O 2p": 1, "the rest": 6}, "shares_of_the_lowest_empty_state_percent": {"Cu 3d": 53, "Cl 3p": 24, "N 2p": 12, "C 2p": 3, "H 1s": 1, "the rest": 7}}, "structure": {"cell": {"a": 5.588, "b": 6.86, "c": 19.121, "alpha": 90.64, "beta": 93.79, "gamma": 104.31}, "sites": [["N", "1a", -0.0056, -0.0072, 0.0007], ["N", "1a", 0.0104, 0.0779, 0.1342], ["N", "1a", 0.6369, 0.9129, 0.2185], ["N", "1a", 0.6629, 0.9752, 0.3529], ["H", "1a", 0.0548, 0.6394, 0.5514], ["H", "1a", 0.0539, 0.4913, 0.67], ["H", "1a", 0.043, 0.2342, 0.68], ["H", "1a", 0.1707, 0.0353, 0.9094], ["H", "1a", 0.2005, 0.2344, 0.221], ["H", "1a", 0.1525, 0.0201, 0.6191], ["H", "1a", 0.2219, 0.2893, 0.3318], ["H", "1a", 0.201, 0.9595, 0.531], ["H", "1a", 0.2225, 0.6981, 0.8795], ["H", "1a", 0.296, 0.4975, 0.7728], ["H", "1a", 0.3252, 0.4866, 0.4646], ["H", "1a", 0.3054, 0.4766, 0.9031], ["H", "1a", 0.3327, 0.9966, 0.7561], ["H", "1a", 0.4065, 0.3695, 0.5888], ["H", "1a", 0.4562, 0.28, 0.4632], ["H", "1a", 0.4284, 0.7753, 0.6659], ["H", "1a", 0.4226, 0.7014, 0.0226], ["H", "1a", 0.4459, 0.7579, 0.1317], ["H", "1a", 0.4716, 1.0163, 0.843], ["H", "1a", 0.5034, 0.8973, 0.4454], ["H", "1a", 0.6628, 0.6459, 0.6803], ["H", "1a", 0.6463, 0.1221, 0.7738], ["H", "1a", 0.7559, 0.5724, 0.3207], ["H", "1a", 0.5991, 0.481, 0.2536], ["H", "1a", 0.7452, 0.4784, 0.7621], ["H", "1a", 0.7406, 0.4539, 0.8548], ["H", "1a", 0.7412, 0.9109, 0.6775], ["H", "1a", 0.7146, 0.0131, 0.563], ["H", "1a", 0.7392, 0.5187, 0.554], ["H", "1a", 0.7671, 0.3098, 0.6597], ["H", "1a", 0.8987, 0.4899, 0.4793], ["H", "1a", 0.9969, 0.839, 0.7969], ["H", "1a", 1.0528, 0.4997, 0.0963], ["H", "1a", 0.8951, 0.4065, 0.0296], ["Cu", "1a", 0.2527, 0.1903, 0.0615], ["Cu", "1a", 0.3989, 0.789, 0.2903], ["C", "1a", -0.0092, 0.3254, 0.5712], ["C", "1a", 0.0315, 0.1275, 0.2018], ["C", "1a", 0.0657, 0.2036, 0.3583], ["C", "1a", 0.0721, 0.2106, 0.4309], ["C", "1a", 0.1387, 0.0638, 0.5647], ["C", "1a", 0.2469, 0.2911, 0.5544], ["C", "1a", 0.291, 0.3268, 0.4769], ["C", "1a", 0.3735, 0.6225, 0.8795], ["C", "1a", 0.4476, 0.5957, 0.8052], ["C", "1a", 0.5012, 0.9929, 0.7881], ["C", "1a", 0.5902, 0.7437, 0.9248], ["C", "1a", 0.5808, 0.801, 0.7736], ["C", "1a", 0.5859, 0.7742, -0.0037], ["C", "1a", 0.6053, 0.7805, 0.6951], ["C", "1a", 0.615, 0.8647, 0.1508], ["C", "1a", 0.6666, 0.9858, 0.4226], ["C", "1a", 0.7029, 0.5433, 0.8105], ["C", "1a", 0.7915, 0.8992, 0.0329], ["C", "1a", 0.8172, 0.7744, 0.8172], ["C", "1a", 0.8074, 0.8314, 0.8925], ["C", "1a", 0.8034, 0.9464, 0.1075], ["C", "1a", 0.8441, 0.0441, 0.2453], ["C", "1a", 0.8601, 0.081, 0.3209], ["C", "1a", 0.8668, 0.0998, 0.4636], ["C", "1a", 0.8823, 0.1035, 0.5417], ["C", "1a", 0.9146, 0.5008, 0.5364], ["C", "1a", 0.9633, 0.3395, 0.6497], ["C", "1a", 1.0016, 0.9581, 0.9322], ["O", "1a", 0.0667, 0.4558, 0.0485], ["O", "1a", 0.5846, 0.5238, 0.3015], ["Cl", "1a", 0.099, 0.6344, 0.2094], ["Cl", "1a", 0.1294, 0.7158, 0.3754], ["Cl", "1a", 0.5275, 0.2518, 0.9771], ["Cl", "1a", 0.5491, 0.3567, 0.1412]], "relaxed_in": "r²SCAN+rVV10", "starting_structure": "a measured one from the Crystallography Open Database"}, "ground_state": {"method": "r²SCAN+rVV10", "program": "our DFT code", "energy_above_hull_meV_per_atom": 190, "magnetic_order": "ferrimagnetic"}, "notes_on_the_results": {"notes": ["The remaining notes are on the crystal's structure and ground state.", "Its volume ends 6% smaller than in the measured structure from which it began. The calculation leaves out thermal and zero-point expansion.", "Its opposed Cu moments are equal, as in an antiferromagnet, and it counts as ferrimagnetic only because no symmetry relates their sites."]}, "run_times": {"this_property": ["Our DFT code, r²SCAN+rVV10 single point with density of states (74 atoms, 60 k-points, 270-point k-mesh for the density of states, spin-polarised): 9.7 min on 16 vCPUs (AMD EPYC)."]}}